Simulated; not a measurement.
{"formula": "C16H17IN2O3", "space_group": "P-1", "property": "electric field gradients and quadrupole couplings", "method": {"name": "r²SCAN+rVV10", "program": "dft", "known_error": "In our tests on 74 crystals, 83 quadrupole couplings of various elements lay typically 10% from the measured ones, and within 25% four times in five, though small ones can be far off."}, "notes": ["The gradients are for atoms at rest. Vzz is the tensor's principal value of largest size. A coupling is the size of eQVzz/h, for the isotope's tabulated quadrupole moment Q (Stone, IAEA, INDC(NDS)-0833, 2021). A site's number counts its element's sites in the structure's order.", "Spin–orbit coupling is left out, which can move the gradients at and beside I. In our tests it moved some heavy elements' by next to nothing, and Bi's in Bi₂Se₃ by over half.", "Our tests had no ²H, and no ¹⁴N in a molecule. Where water or a CH₃, NH₃ or NH₄ group turns, a measured coupling is an average, and can be far smaller.", "The remaining notes are on the crystal's structure and ground state.", "In a crystal of molecules, the gap in r²SCAN+rVV10 was typically 35 to 45% narrower than by G₀W₀ in our tests."], "caution": "Some of these results are doubtful; see the notes after them.", "structure": {"cell": {"a": 7.116, "b": 10.351, "c": 11.621, "alpha": 69.75, "beta": 83.63, "gamma": 74.35}, "sites": [["C", "2i", 0.03, 0.0943, 0.1354], ["C", "2i", 0.096, 0.9361, 0.1647], ["C", "2i", 0.1348, 0.6038, 0.8637], ["C", "2i", 0.146, 0.7283, 0.7671], ["C", "2i", 0.1965, 0.4752, 0.8423], ["C", "2i", 0.2131, 0.5693, 0.2433], ["C", "2i", 0.2366, 0.3094, 0.3548], ["C", "2i", 0.2489, 0.056, 0.4706], ["C", "2i", 0.2688, 0.4736, 0.7264], ["C", "2i", 0.2773, 0.4162, 0.2511], ["C", "2i", 0.2838, 0.6006, 0.6373], ["C", "2i", 0.2973, 0.1676, 0.3602], ["C", "2i", 0.3782, 0.3778, 0.1528], ["C", "2i", 0.3997, 0.1319, 0.2617], ["C", "2i", 0.4406, 0.2367, 0.1563], ["C", "2i", 0.4534, 0.8035, 0.95], ["H", "2i", 0.0161, 0.9042, 0.1082], ["H", "2i", 0.0744, 0.8775, 0.2611], ["H", "2i", 0.0762, 0.6101, 0.9518], ["H", "2i", 0.1036, 0.9434, 0.6942], ["H", "2i", 0.1392, 0.5813, 0.3278], ["H", "2i", 0.1128, 0.6324, 0.1678], ["H", "2i", 0.1567, 0.3347, 0.4323], ["H", "2i", 0.1853, 0.3777, 0.9149], ["H", "2i", 0.2503, 0.9091, 0.1394], ["H", "2i", 0.2718, 0.8545, 0.5434], ["H", "2i", 0.3374, 0.6168, 0.2266], ["H", "2i", 0.3449, 0.6049, 0.5465], ["H", "2i", 0.3592, 0.9111, 0.9191], ["H", "2i", 0.4089, 0.461, 0.0713], ["H", "2i", 0.3633, 0.7309, 0.001], ["H", "2i", 0.4459, 0.0214, 0.267], ["H", "2i", 0.4433, 0.1976, -0.0137], ["O", "2i", 0.0697, 0.1779, 0.0373], ["O", "2i", 0.1554, 0.0825, 0.5588], ["O", "2i", 0.3139, 0.9261, 0.4654], ["N", "2i", 0.0792, 0.8642, 0.7729], ["N", "2i", 0.2238, 0.7243, 0.6576], ["I", "2i", 0.3493, 0.2867, 0.6817]], "relaxed_in": "r²SCAN+rVV10", "starting_structure": "a measured one from the Crystallography Open Database"}, "values": {"sites": {"C1": {"Vzz_1e21_V_per_m2": 3.69, "asymmetry": 0.7}, "C2": {"Vzz_1e21_V_per_m2": 0.97, "asymmetry": 0.31}, "C3": {"Vzz_1e21_V_per_m2": 2.42, "asymmetry": 0.42}, "C4": {"Vzz_1e21_V_per_m2": -2.23, "asymmetry": 0.69}, "C5": {"Vzz_1e21_V_per_m2": 3.58, "asymmetry": 0.19}, "C6": {"Vzz_1e21_V_per_m2": 0.68, "asymmetry": 0.18}, "C7": {"Vzz_1e21_V_per_m2": 2.87, "asymmetry": 0.07}, "C8": {"Vzz_1e21_V_per_m2": 3.68, "asymmetry": 0.82}, "C9": {"Vzz_1e21_V_per_m2": -2.71, "asymmetry": 0.57}, "C10": {"Vzz_1e21_V_per_m2": 3.03, "asymmetry": 0.27}, "C11": {"Vzz_1e21_V_per_m2": 2.69, "asymmetry": 0.73}, "C12": {"Vzz_1e21_V_per_m2": 2.24, "asymmetry": 0.69}, "C13": {"Vzz_1e21_V_per_m2": 2.57, "asymmetry": 0.28}, "C14": {"Vzz_1e21_V_per_m2": 2.79, "asymmetry": 0.14}, "C15": {"Vzz_1e21_V_per_m2": 3.05, "asymmetry": 0.29}, "C16": {"Vzz_1e21_V_per_m2": 0.69, "asymmetry": 0.12}, "H1": {"Vzz_1e21_V_per_m2": 2.64, "asymmetry": 0.03, "isotope": "2H", "quadrupole_coupling_size_MHz": 0.183, "highest_NQR_line_MHz": 0.139}, "H2": {"Vzz_1e21_V_per_m2": 2.76, "asymmetry": 0.06, "isotope": "2H", "quadrupole_coupling_size_MHz": 0.191, "highest_NQR_line_MHz": 0.146}, "H3": {"Vzz_1e21_V_per_m2": 2.91, "asymmetry": 0.05, "isotope": "2H", "quadrupole_coupling_size_MHz": 0.201, "highest_NQR_line_MHz": 0.153}, "H4": {"Vzz_1e21_V_per_m2": 2.68, "asymmetry": 0.24, "isotope": "2H", "quadrupole_coupling_size_MHz": 0.185, "highest_NQR_line_MHz": 0.15}, "H5": {"Vzz_1e21_V_per_m2": 2.81, "asymmetry": 0.04, "isotope": "2H", "quadrupole_coupling_size_MHz": 0.194, "highest_NQR_line_MHz": 0.147}, "H6": {"Vzz_1e21_V_per_m2": 2.74, "asymmetry": 0.03, "isotope": "2H", "quadrupole_coupling_size_MHz": 0.189, "highest_NQR_line_MHz": 0.143}, "H7": {"Vzz_1e21_V_per_m2": 2.87, "asymmetry": 0.05, "isotope": "2H", "quadrupole_coupling_size_MHz": 0.198, "highest_NQR_line_MHz": 0.151}, "H8": {"Vzz_1e21_V_per_m2": 2.72, "asymmetry": 0.05, "isotope": "2H", "quadrupole_coupling_size_MHz": 0.188, "highest_NQR_line_MHz": 0.143}, "H9": {"Vzz_1e21_V_per_m2": 2.82, "asymmetry": 0.03, "isotope": "2H", "quadrupole_coupling_size_MHz": 0.195, "highest_NQR_line_MHz": 0.148}, "H10": {"Vzz_1e21_V_per_m2": 1.89, "asymmetry": 0.22, "isotope": "2H", "quadrupole_coupling_size_MHz": 0.131, "highest_NQR_line_MHz": 0.105}, "H11": {"Vzz_1e21_V_per_m2": 2.8, "asymmetry": 0.02, "isotope": "2H", "quadrupole_coupling_size_MHz": 0.193, "highest_NQR_line_MHz": 0.146}, "H12": {"Vzz_1e21_V_per_m2": 2.76, "asymmetry": 0.09, "isotope": "2H", "quadrupole_coupling_size_MHz": 0.191, "highest_NQR_line_MHz": 0.147}, "H13": {"Vzz_1e21_V_per_m2": 2.79, "asymmetry": 0.04, "isotope": "2H", "quadrupole_coupling_size_MHz": 0.193, "highest_NQR_line_MHz": 0.146}, "H14": {"Vzz_1e21_V_per_m2": 2.89, "asymmetry": 0.07, "isotope": "2H", "quadrupole_coupling_size_MHz": 0.2, "highest_NQR_line_MHz": 0.154}, "H15": {"Vzz_1e21_V_per_m2": 2.81, "asymmetry": 0.04, "isotope": "2H", "quadrupole_coupling_size_MHz": 0.194, "highest_NQR_line_MHz": 0.147}, "H16": {"Vzz_1e21_V_per_m2": 2.91, "asymmetry": 0.06, "isotope": "2H", "quadrupole_coupling_size_MHz": 0.201, "highest_NQR_line_MHz": 0.154}, "H17": {"Vzz_1e21_V_per_m2": 2.74, "asymmetry": 0.02, "isotope": "2H", "quadrupole_coupling_size_MHz": 0.19, "highest_NQR_line_MHz": 0.143}, "O1": {"Vzz_1e21_V_per_m2": -15.5, "asymmetry": 0.14, "isotope": "17O", "quadrupole_coupling_size_MHz": 9.59, "highest_NQR_line_MHz": 2.86}, "O2": {"Vzz_1e21_V_per_m2": -13.8, "asymmetry": 0.24, "isotope": "17O", "quadrupole_coupling_size_MHz": 8.57, "highest_NQR_line_MHz": 2.54}, "O3": {"Vzz_1e21_V_per_m2": 12.2, "asymmetry": 0.14, "isotope": "17O", "quadrupole_coupling_size_MHz": 7.53, "highest_NQR_line_MHz": 2.25}, "N1": {"Vzz_1e21_V_per_m2": -6.2, "asymmetry": 0.55, "isotope": "14N", "quadrupole_coupling_size_MHz": 3.07, "highest_NQR_line_MHz": 2.72}, "N2": {"Vzz_1e21_V_per_m2": -7.25, "asymmetry": 0.09, "isotope": "14N", "quadrupole_coupling_size_MHz": 3.58, "highest_NQR_line_MHz": 2.76}, "I": {"Vzz_1e21_V_per_m2": 112, "asymmetry": 0.04, "Vzz_axis": "towards a neighbouring C", "isotope": "127I", "quadrupole_coupling_size_MHz": 1868, "highest_NQR_line_MHz": 560}}}, "ground_state": {"method": "r²SCAN+rVV10", "program": "dft", "energy_above_hull_meV_per_atom": 180, "magnetic_order": "none"}, "notes_on_the_results": {"notes": ["By Löwdin's projections, I's p orbital along the axis of Vzz holds 1.07 electrons, and the two across it 1.94 each on average. These counts move charge from anions to cations, so they compare only between sites with like neighbours, and to about 0.03 electron. In our tests such counts followed large changes of a gradient, but not always those of about 10%.", "Where the asymmetry is near 1, Vzz's sign and axis say little.", "The remaining notes are on the crystal's structure and ground state.", "Its volume ends 6% smaller than in the measured structure from which it began. The calculation leaves out thermal and zero-point expansion."]}, "run_times": {"this_property": ["r²SCAN+rVV10 single point with electric field gradients (78 atoms, 60 k-points): 56 s on 16 vCPUs (Intel Xeon).", "r²SCAN+rVV10 single point (78 atoms, 60 k-points): 83 s on 16 vCPUs (Intel Xeon).", "Together these used 37 vCPU-minutes."]}}